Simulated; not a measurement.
{"formula": "Bi2ZnS4", "space_group": "Fd-3m", "property": "band gap under pressure", "method": {"name": "r²SCAN+rVV10, from cells of slightly less and more volume with the shape and atoms relaxed, at 0 K", "program": "dft", "known_error": "In our tests of r²SCAN on nine mostly stiff crystals without moments, the gap's dE/d ln V was on average 1.0 eV from the measured one and its dE/dP 7 meV per GPa, though a soft crystal's error per GPa can be many times that."}, "notes": ["The slopes leave out spin–orbit coupling, which can change them.", "The remaining notes are on the crystal's structure and ground state.", "Without spin–orbit coupling, the gap in r²SCAN+rVV10 of a compound of Pb, Bi or Po can be far wider than the real one, as it is in PbTe and Bi₂Te₃.", "With spin–orbit coupling a gap in r²SCAN+rVV10 is usually too narrow, so it needn't be nearer the real one than the gap without."], "caution": "Some of these results are doubtful; see the notes after them.", "values": {"gap_slope_with_pressure_meV_per_GPa": -3.4, "gap_slope_with_log_volume_eV": 0.24, "least_direct_gap_slope_with_log_volume_eV": -1.66, "hydrostatic_bulk_modulus_GPa": 70.0}, "structure": {"origin_choice": 2, "cell": {"a": 11.141}, "sites": [["Bi", "16c", 0, 0, 0], ["Zn", "8b", 0.375, 0.375, 0.375], ["S", "32e", 0.2522, 0.2522, 0.2522]], "relaxed_in": "r²SCAN+rVV10", "starting_structure": "a calculated one from the Alexandria database"}, "ground_state": {"method": "r²SCAN+rVV10", "program": "dft", "energy_above_hull_meV_per_atom": 91, "band_gap_eV": 0.57, "band_gap_with_spin_orbit_eV": 0.47, "magnetic_order": "none"}, "notes_on_the_results": {"notes": ["With 2% less and more volume (steps of 0.02 in ln V), and the shape and atoms relaxed, the pressure changes by +1.46 and −1.34 GPa, which is a bulk modulus of 70.0 GPa.", "The r²SCAN+rVV10 gap changes by −6 meV when squeezed and by +3 meV when stretched, so dE/d ln V is 0.24 eV and dE/dP is −3.4 meV per GPa. The two sides differ, so that slope is rough.", "The least direct gap changes by +33 meV when squeezed and by −34 meV when stretched, so its dE/d ln V is −1.66 eV and its dE/dP is 23.7 meV per GPa.", "A slope of under 1 eV in the volume is within the method's error, so even its sign is unsure.", "The remaining notes are on the crystal's structure and ground state.", "Another structure of this formula, one built by analogy with a form of Bi₂HgS₄, in space group C2/m, lies 26 meV per atom below the crystal."]}, "run_times": {"this_property": ["r²SCAN+rVV10 relaxation in a fixed cell, 3 runs (14 atoms, 5×5×5 k-mesh): from 5 s (1 step) to 12 s (3 steps) on 16 vCPUs, summing to 26 s.", "r²SCAN+rVV10 single point with band energies, 3 runs (14 atoms, 4×4×4 k-mesh, bands at 9 k-points): 11 to 13 s each on 4 vCPUs (Intel Xeon), summing to 35 s.", "Together these used 9.3 vCPU-minutes."]}}